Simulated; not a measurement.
{"formula": "YIn2PuSe4", "space_group": "P2/m", "property": "magnetic ground state among collinear orders", "method": {"name": "r²SCAN+rVV10", "program": "dft", "known_error": "On compounds of Ce, Yb and the actinides in our tests, it told rightly whether a magnet has a net moment or is an antiferromagnet in 29 of 41, and gave moments to 30 of 43 that have no magnetic order."}, "notes": ["The moments are spins alone, and a site's is that within a sphere whose radius is about 0.4 of its atom's shortest bond.", "A label such as Se1 counts that element's sites, in the structure's order.", "The values with spin–orbit coupling rest on a further run, with no atom moved and the spins started along c. All the others leave it out. A small change in an actinide's spin doesn't show that the coupling matters little.", "A partly filled 5f shell has several states in r²SCAN, and a calculation can end in one that is up to 0.1 eV per atom above the lowest, with another gap and another ranking of the magnetic orders.", "The moments on plutonium are the spins alone, without the orbital moment, which opposes the spin and is usually as large or larger. The real moments on plutonium, and their order, may be quite different, or they may vanish. With five 5f electrons plutonium's real moment is about 1 μB at most, and with six it is zero, so a larger spin here doesn't mean a larger real moment.", "r²SCAN puts the filled 5f levels of plutonium too high and the empty ones too low, so the real gap may be much wider than r²SCAN's."], "caution": "Some of these results are doubtful; see the notes after them.", "values": {"magnetic_order": "antiferromagnetic", "kind_of_order_is_decided_in_this_method": true, "net_moment_μB_per_formula_unit": 0.0, "site_moments_μB": {"Pu": [4.84, -4.84], "Se1": [0.04, -0.04]}, "with_spin_orbit": {"sizes_of_spin_moments_μB": {"Pu": 4.66}}, "without_it_on_the_same_k_points": {"sizes_of_spin_moments_μB": {"Pu": 4.84}}, "list_of_orders": [{"order": "the ground state's order (spins opposed in none of the Pu–Pu pairs at 4.15 Å, all at 7.25 Å and none at 7.99 Å)", "energy_meV_per_magnetic_atom": -5.1}, {"order": "spins opposed in none of the Pu–Pu pairs at 4.15 Å, none at 7.25 Å and all at 7.99 Å", "energy_meV_per_magnetic_atom": -4.9}, {"order": "spins opposed in none of the Pu–Pu pairs at 4.15 Å, half at 7.25 Å and half at 7.99 Å", "energy_meV_per_magnetic_atom": -4.2}, {"order": "spins opposed in none of the Pu–Pu pairs at 4.15 Å, half at 7.25 Å and all at 7.99 Å", "energy_meV_per_magnetic_atom": -3.7}, {"order": "parallel spins", "energy_meV_per_magnetic_atom": 0}, {"order": "spins opposed in all of the Pu–Pu pairs at 4.15 Å, none at 7.25 Å and all at 7.99 Å", "energy_meV_per_magnetic_atom": 3.4}]}, "structure": {"cell": {"a": 7.247, "b": 4.149, "c": 7.989, "beta": 107.31}, "sites": [["Y", "1a", 0, 0, 0], ["In", "1f", 0, 0.5, 0.5], ["In", "1g", 0.5, 0, 0.5], ["Pu", "1e", 0.5, 0.5, 0], ["Se", "2m", 0.2569, 0, 0.7874], ["Se", "2n", 0.2313, 0.5, 0.2105]], "relaxed_in": "r²SCAN+rVV10", "starting_structure": "a calculated one from the Alexandria database"}, "ground_state": {"method": "r²SCAN+rVV10", "program": "dft", "energy_above_hull_meV_per_atom": 61}, "notes_on_the_results": {"notes": ["By their coarse meshes of k-points, the list's energies can be several meV off.", "Spins are parallel out to 4.15 Å, and opposed in all of the Pu–Pu pairs at 7.25 Å and in none at 7.99 Å. The spins form alternating (100) layers, 6.9 Å apart.", "This is the lowest state found from 11 collinear starts. The list's distances and energies, per Pu, are from rougher runs with fewer k-points, on the structure relaxed from parallel spins. With the two compared states relaxed and with the full k-points, this state lies 4.9 meV per Pu below parallel spins. The list leaves out further states, from −2.6 up."]}}